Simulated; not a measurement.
{"formula": "Ba3SrMo2O9", "space_group": "P-3m1", "property": "lattice thermal conductivity", "of": {"temperature_K": 300}, "method": {"name": "harmonic phonons by finite displacements in r²SCAN+U", "program": "Our DFT code for the forces and phonopy 4.13 for the interpolation, with our own scripts for the force constants and sums", "known_error": "In our tests of r²SCAN, 11 of 136 crystals with a measured structure had an imaginary mode, and in 7 crystals whose lowest mode was at 20i to 73i cm⁻¹, VASP's lay within 9 cm⁻¹ of it."}, "notes": ["The remaining notes are on the crystal's structure and ground state.", "The gap in r²SCAN+U may be too narrow, but a U on Mo or W can also open a gap in a crystal that is really a metal.", "r²SCAN+U can choose the wrong magnetic order, or give one to a crystal that really has none.", "A U can give moments to a compound with one d electron that really has none, as it does the metal SrVO₃, and VO₂, whose ions really pair."], "caution": "Some of these results are doubtful; see the notes after them.", "structure": {"cell": {"a": 5.96, "c": 7.452}, "sites": [["Ba", "1a", 0, 0, 0], ["Ba", "2d", "1/3", "2/3", 0.3006], ["Sr", "1b", 0, 0, 0.5], ["Mo", "2d", "1/3", "2/3", 0.8373], ["O", "3e", 0.5, 0, 0], ["O", "6i", 0.1787, 0.8213, 0.7034]], "relaxed_in": "r²SCAN+U (U = 2.7 eV on Mo)", "starting_structure": "a calculated one from the Alexandria database"}, "values": {"conductivity_W_per_m_K": null}, "ground_state": {"method": "r²SCAN+U", "program": "our DFT code", "energy_above_hull_meV_per_atom": 35, "magnetic_order": "antiferromagnetic"}, "notes_on_the_results": {"notes": ["No conductivity was calculated, since the Boltzmann equation needs every phonon to be real.", "There are imaginary modes at 4 of the 4 wavevectors that were calculated. The lowest calculated mode is 683i cm⁻¹ at M. It has 99% of its kinetic energy on O. O moves furthest. So the crystal, as calculated, would distort at 0 K.", "With a Hubbard U, so large an imaginary mode probably means that the electrons' calculated state is itself unstable, or nearly so, to an order of charges or orbitals that its cell or symmetry leaves out. It then doesn't show that the real crystal distorts. So none of its frequencies counts as a value.", "The remaining notes are on the crystal's structure and ground state.", "Started from a learned potential's guess instead, DFT relaxes the crystal into another form, with space group C2 and 15.29 Å³ per atom, which is 13 meV per atom lower, and which the energy above the hull doesn't count."]}, "run_times": {"this_property": ["Our DFT code, r²SCAN+U single point, 53 runs (spin-polarised): from 19 s (30 atoms, 144 k-points) to 4.5 min (60 atoms, 72 k-points) on 16 vCPUs (AMD EPYC), summing to 2.6 h.", "Our DFT code, PBEsol+U single point, 2 runs (30 atoms, 36 k-points, spin-polarised): 15 to 16 s each on 4 vCPUs (AMD EPYC).", "Our DFT code, PBEsol+U single point, 2 runs (30 atoms, spin-polarised): 15 s (144 k-points) and 20 s (192 k-points) on 16 vCPUs (AMD EPYC).", "Our DFT code, PBEsol+U search for the lowest filling of the orbitals (30 atoms, 9 k-points, spin-polarised, light settings): 60 s on 4 vCPUs (AMD EPYC).", "Our DFT code, PBEsol+U relaxation (30 atoms, 50 k-points, spin-polarised, 6 steps): 19 s on 16 vCPUs (AMD EPYC).", "Our DFT code, PBEsol+U single point with band energies, 3 runs (30 atoms, 144 k-points, spin-polarised): from 17 s (bands at 11 k-points) to 28 s (bands at 52 k-points) on 16 vCPUs (AMD EPYC), summing to 68 s.", "Our DFT code, PBEsol+U DFPT permittivity and Born charges with their ground state (30 atoms, 81 k-points, further k-points of its own for the field's response, spin-polarised): 3.2 min on 16 vCPUs (AMD EPYC).", "phonopy, phonon spectrum and thermal properties from given force constants (15 atoms): 5 s on 4 vCPUs (AMD EPYC).", "phonopy, phonon density of states from given force constants (15 atoms): 3 s on 4 vCPUs (AMD EPYC).", "Together these used 42 vCPU-hours."]}}